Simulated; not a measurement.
{"formula": "Ba3Bi2TeO9", "space_group": "P-3c1", "property": "large polarons", "method": {"name": "r²SCAN, by Fröhlich's model and Feynman's solution of it, from the band masses, the Born charges and the vibrations at Γ", "program": "dft", "known_error": "In our tests on six simple semiconductors and halides, the electrons' coupling lay within 20% of the value that follows from measurements in five (listed by Devreese, arXiv:cond-mat/0004497) and was half of it in CuCl (whose measured phonon we took from memory), and holes, edges of d or f bands and compounds of Pb, Bi or Po weren't tested."}, "notes": ["Spin–orbit coupling is left out. Where an edge is made of the levels of Bi or Te, other than s levels, it can change that carrier's mass severalfold, and the other values change with the mass.", "Masses are in electron masses, at the polar phonons' energy from each band edge, and α is the Fröhlich coupling. The model leaves out short-range forces, which can trap a carrier whatever its α.", "Here k is in the reciprocal vectors of the cell that is given.", "The remaining notes are on the crystal's structure and ground state.", "With spin–orbit coupling a gap in r²SCAN is usually too narrow, so it needn't be nearer the real one than the gap without."], "caution": "Some of these results are doubtful; see the notes after them.", "values": {"electron_frohlich_coupling": 2.25, "electron_polaron_binding_meV": 117, "electron_polaron_mass_m_e": 0.92, "hole_frohlich_coupling": 3.42, "hole_polaron_binding_meV": 183, "hole_polaron_mass_m_e": 3.1, "mean_longitudinal_polar_phonon_meV": 51}, "structure": {"cell": {"a": 6.212, "c": 14.819}, "sites": [["Ba", "2a", 0, 0, 0.25], ["Ba", "4d", "1/3", "2/3", 0.081], ["Bi", "4d", "1/3", "2/3", 0.3324], ["Te", "2b", 0, 0, 0], ["O", "6f", 0.4459, 0, 0.25], ["O", "12g", 0.0759, 0.2857, 0.9248]], "relaxed_in": "r²SCAN", "starting_structure": "a measured one from the Crystallography Open Database"}, "ground_state": {"method": "r²SCAN", "program": "dft", "energy_above_hull_meV_per_atom": 0, "magnetic_order": "none"}, "notes_on_the_results": {"notes": ["ε∞ is 5.01 and ε₀ is 33.9, and 1/ε∞ − 1/ε₀, as a mean over directions, is 0.170. The longitudinal polar modes that screen most lie between 22 and 80 meV. One mean stands for them only roughly.", "Electrons, at Γ: the conductivity mass is 0.56, and α uses ⟨√m⟩² = 0.59. Summed over the polar modes, α is 2.25, and with a mean phonon of 50 meV the length √(ħ/2mω) is 11.3 Å. The polaron is bound by 117 meV, and its mass is 0.92. With the band's anisotropy, the coupling adds to the polaron's mass, to first order, as α = 2.50 would in a round band. By direction and band, the masses run from about 0.42 to 1.4 or more, so one mass stands for them only roughly. Another valley at a point near k = (0, 0.32, 0.28), 0.14 eV further from the gap, is left out.", "Holes, at a point near k = (0.01, 0.25, 0.11): the conductivity mass is 1.3, and α uses ⟨√m⟩² = 1.4. Summed over the polar modes, α is 3.42, and with a mean phonon of 51 meV the length √(ħ/2mω) is 7.3 Å. The polaron is bound by 183 meV, and its mass is 3.1. With the band's anisotropy, the coupling adds to the polaron's mass, to first order, as α = 4.16 would in a round band. By direction and band, the masses run from about 0.58 to 3.4 or more, so one mass stands for them only roughly.", "Each band within 0.12 eV of an edge is calculated out to 0.4 Å⁻¹ from it, and interpolated smoothly between the calculated directions. The conductivity mass is from the carriers' mean squared speed in those bands, by Boltzmann's weights. Their kT is set to two fifths of the phonons' energy, so that a parabolic band's current would be carried at that energy.", "For the coupling and the range of masses, a band is taken as a parabola in each direction, which understates α and the polaron's mass where it flattens further out. Where it doesn't reach the phonons' energy, the parabola is fitted where it comes nearest to that, and is rough. In the coupling, a split-off band counts by its Boltzmann factor at 300 K, or is left out if it's over 0.04 eV away and flat in some direction. A polaron's mass is the conductivity mass times the factor that Feynman's whole solution gives for the ellipsoid that best fits its band.", "The lowest vibration at Γ, at 9 cm⁻¹, is too near zero to tell whether the crystal would distort.", "The remaining notes are on the crystal's structure and ground state.", "Without spin–orbit coupling, a wide gap in r²SCAN of an oxide of Bi is typically within about 10% of the measured edge of absorption."]}, "run_times": {"this_property": ["r²SCAN DFPT Γ-point phonons, permittivity and Born charges with their ground state (30 atoms, 36 k-points, further k-points of its own for the field's response): 94 s on 16 vCPUs (AMD EPYC).", "r²SCAN single point with band energies, 4 runs (30 atoms, 36 k-points): from 12 s (bands at 19 k-points) to 74 s (bands at 393 k-points) on 16 vCPUs (AMD EPYC), summing to 2.1 min.", "r²SCAN single point with band energies, 2 runs (30 atoms, 36 k-points): 13 s (bands at 1 k-point) and 33 s (bands at 5 k-points) on 4 vCPUs (AMD EPYC).", "Together these used 61 vCPU-minutes."]}}